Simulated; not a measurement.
{"formula": "La3Ir2Cu2Si4", "space_group": "Immm", "property": "Mössbauer parameters", "of": {"nucleus": "193Ir"}, "method": {"name": "r²SCAN", "program": "dft", "known_error": "These runs use's own PAW data, which differ from the ground state's."}, "notes": ["Spin–orbit coupling is left out, which can move the gradients at and beside Ir. In our tests it moved some heavy elements' by next to nothing, and Bi's in Bi₂Se₃ by over half."], "values": {"sites": {"Ir": {"isomer_shift_mm_per_s": -0.01, "quadrupole_splitting_mm_per_s": -0.83, "Vzz_1e21_V_per_m2": -5.26, "asymmetry": 0.33, "Vzz_axis": "along c"}}}, "structure": {"cell": {"a": 4.144, "b": 4.213, "c": 24.47}, "sites": [["La", "2a", 0, 0, 0], ["La", "4j", 0.5, 0, 0.1467], ["Ir", "4i", 0, 0, 0.2492], ["Cu", "4j", 0.5, 0, 0.4025], ["Si", "4i", 0, 0, 0.4502], ["Si", "4j", 0.5, 0, 0.3016]], "relaxed_in": "r²SCAN", "starting_structure": "a calculated one from the Open Quantum Materials Database"}, "ground_state": {"method": "r²SCAN", "program": "dft", "energy_above_hull_meV_per_atom": 0, "magnetic_order": "none"}, "notes_on_the_results": {"notes": ["The parameters are for atoms at rest. Velocities are for the γ ray of 73 keV. The splitting has the sign of eQVzz, for the ground level's tabulated quadrupole moment Q of +751 mb (Stone, IAEA, INDC(NDS)-0833, 2021).", "By Löwdin's projections in the DFT code, Ir's d orbitals hold 8.05 electrons, and dxy + dx²−y² − (dxz + dyz)/2 − dz² is −0.19, with z along the axis of Vzz. These counts move charge from anions to cations, so they compare only between sites with like neighbours, and to about 0.03 electron. A positive imbalance makes Vzz more positive, but uneven p orbitals, which aren't counted, often outweigh it.", "The isomer shift is against Ir metal, from the density at the nucleus by a straight line that is fitted to the measured shifts of 7 sites. So few sites make the known error itself unsure, and five of them are complex ions, which we calculated in salts of our own choice."]}, "run_times": {"this_property": ["r²SCAN single point with electric field gradients (11 atoms, 880 k-points): 2.3 min on 4 vCPUs (Intel Xeon).", "r²SCAN single point with electric field gradients on a coarser k-mesh as a check (11 atoms, 400 k-points): 56 s on 4 vCPUs (Intel Xeon).", "r²SCAN single point (11 atoms, 400 k-points): 44 s on 4 vCPUs (AMD EPYC).", "Together these used 16 vCPU-minutes."]}}